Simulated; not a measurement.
{"formula": "Fe3Rh", "space_group": "P4/mmm", "property": "magnetocrystalline anisotropy and orbital moments", "method": {"name": "r²SCAN with spin–orbit coupling, in the projected form, by second variation, summed by tetrahedra, without the spins' canting", "program": "dft", "known_error": "On 20 ferromagnetic metals in our tests, given their measured structures and orders, it had the measured easy direction for 16 and the anisotropy constant within a factor of two for 10, but another order can reverse its sign. r²SCAN has no unique form for spins that can tilt. On 60 random magnets with small cells, in the DFT code but with smearing, older PAW data and coarser k-meshes, the spin–orbit part in its multicollinear form, which we trust less, differed from the projected form's by a median of 21%, and had the other sign for 6."}, "notes": ["The anisotropy field is 2K/M, the magnetic hardness is √(K/μ₀M²), and the bound on the energy product is for a coercivity as large as that field.", "The anisotropy is for 0 K, and includes the dipolar energy. We haven't tested the orbital moments against measurements.", "An element's sites are numbered as they come in the structure.", "The remaining notes are on the crystal's structure and ground state.", "r²SCAN puts the magnetic metals Cr, Fe and Co too low in energy beside many of their compounds, so one that has been made can seem unstable, most of all where that element is among its competing phases.", "r²SCAN can give a metal moments that are too large, or that the real one lacks, and can choose the wrong order."], "caution": "The crystal's structure or ground state is in some doubt; see the notes after the results.", "structure": {"cell": {"a": 4.153, "c": 2.927}, "sites": [["Fe", "1a", 0, 0, 0], ["Fe", "2e", 0, 0.5, 0.5], ["Rh", "1c", 0.5, 0.5, 0]], "relaxed_in": "r²SCAN", "starting_structure": "a guess, made by putting other elements into another crystal's structure, and relaxing or resizing it with learned potentials"}, "values": {"anisotropy_constant_MJ_per_m3": 0.62, "anisotropy_energy_meV_per_magnetic_atom": 0.065, "easy_axis": "c", "direction_is_clear_of_the_k_point_error": true, "anisotropy_field_T": 0.7, "magnetic_hardness_parameter": 0.4, "bound_on_the_energy_product_kJ_per_m3": 852, "spin_magnetisation_T": 2.22, "orbital_moments_μB": {"spins along c": {"Fe1": 0.058, "Fe2": 0.062, "Rh": 0.06}, "spins along a": {"Fe1": 0.055, "Fe2": 0.058, "Rh": 0.056}}}, "measured": ["Measured on Fe0.75Rh0.25 (alloy): saturation moment per atom 2.39 μB (0 K)."], "ground_state": {"method": "r²SCAN", "program": "dft", "energy_above_hull_meV_per_atom": 12, "magnetic_order": "ferromagnetic"}, "notes_on_the_results": {"notes": ["Spin–orbit coupling is added to the collinear state by second variation. In r²SCAN the spin moments within atomic spheres are Fe1 2.85, Fe2 3.13, Rh 0.98 μB. The magnetic atoms are taken to be those of Fe1 and Fe2.", "The easy axis is c. Spins at right angles to it, along a, cost 0.065 meV per magnetic atom more, so K = 0.62 MJ/m³, to within about 0.03 from the k-points and how they are summed.", "In meV per magnetic atom, the energy along a less that along c is made of +0.062 from spin–orbit coupling in second variation with smearing, −0.001 from removing the smearing and +0.004 from the dipolar fields between the atoms (without a sample's shape). Half the change in each element's spin–orbit energy is Fe +0.064, Rh −0.002. That splits what two elements cause together equally between them, and would add up to the first part if second order were exact.", "Orbital moments are means over a site's atoms, projected on orthogonalised (Löwdin) atomic orbitals, in second variation, and positive where parallel to the atom's spin.", "The dipolar part is summed over the spin density of the run without spin–orbit coupling. It leaves out each atom's field on itself, taking an atom to be all the points that lie nearest to it.", "In its projected form, r²SCAN sees the spin density only along the direction that is being tested, so a tilt of the spins away from that direction has no exchange field. Symmetry lets the spins cant when they lie along some of these directions. The projected form leaves out the energy of that canting, which can exceed the whole anisotropy, and reverse its sign.", "The finest k-mesh has 8,424 points. The directions' energies are summed on it by tetrahedra, which have no smearing but converge more slowly with the k-mesh. The density, the spin and orbital moments and the elements' shares have a Gaussian smearing of 0.1 eV. The PAW data and the cutoff, of 561 eV, are the defaults of the DFT code.", "The remaining notes are on the crystal's structure and ground state.", "The crystal lies 12 meV per atom above another structure of this formula, one from Alexandria in space group P4/mmm too but with its atoms arranged differently.", "The ground state leaves out spin–orbit coupling, which is strong on Rh, and can change or remove the moments, and with them the order and any gap."]}, "run_times": {"this_property": ["r²SCAN single point (4 atoms, 1,053 k-points, spin-polarised): 12 s on 4 vCPUs (Intel Xeon).", "NumPy and SciPy, dipolar sum over the spin density: 2 s on 4 vCPUs (Intel Xeon).", "r²SCAN single point with force-theorem magnetic anisotropy, continued from the converged state (4 atoms, 1,053 k-points, 8,424-point k-mesh for the non-self-consistent bands, spin-polarised): 91 s on 4 vCPUs (Intel Xeon).", "Together these used 7.0 vCPU-minutes."]}}